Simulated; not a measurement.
{"formula": "Mg2HgZnS4", "space_group": "I-42m", "property": "lattice thermal conductivity", "of": {"temperature_K": 600}, "method": {"name": "the phonons' Boltzmann equation with three-phonon, four-phonon and isotope scattering, and wave-like tunnelling between branches, on forces from r²SCAN", "program": "The DFT code, phono3py 4.13 and FourPhonon 1.3, with our own scripts for the force constants", "known_error": "In our tests near 300 K, some in PBEsol, crystals that were too anharmonic for this method or had imaginary modes came out at 0.3 to 4 times the measured value."}, "notes": ["Mg and Hg are ordered here on sites with like surroundings, over which a real sample may mix them at random. The conductivity is the ordered model's. Scattering by disorder is left out, so the disordered alloy's may be several times lower, above all where it mixes unlike masses.", "Wavevectors q are in the reciprocal axes of the conventional cell.", "The values leave out spin–orbit coupling.", "The remaining notes are on the crystal's structure and ground state.", "The gap in r²SCAN is typically 20 to 30% too narrow, by our tests."], "caution": "Some of these results are doubtful; see the notes after them.", "structure": {"cell": {"a": 5.691, "c": 11.155}, "sites": [["Mg", "4d", 0, 0.5, 0.25], ["Hg", "2a", 0, 0, 0], ["Zn", "2b", 0, 0, 0.5], ["S", "8i", 0.2326, 0.2326, 0.374]], "relaxed_in": "r²SCAN", "starting_structure": "a calculated one from the Alexandria database"}, "values": {"conductivity_W_per_m_K": null}, "ground_state": {"method": "r²SCAN", "program": "dft", "energy_above_hull_meV_per_atom": 29, "magnetic_order": "none"}, "notes_on_the_results": {"notes": ["The conductivity isn't settled, since in displacements as large as thermal motion's at 600 K the cubic forces are 32.2% of the harmonic ones, and we trust force constants of the lattice at rest only up to 30%. Its phonons' widths are on average 4.7% of their frequencies. The fitted force constants give no imaginary phonon.", "The solution itself came to 1.71 W/(m K), as a mean over directions. That and the figures below may be far off, and count as no values. In our tests, crystals that were too anharmonic mostly came out at 0.4 to 0.9 times their measured conductivities, but CuI at 4 times. The force constants were fitted to the forces in 140 randomly displaced supercells, with Born charges found by perturbation theory with r²SCAN.", "By direction, the solution came to 1.91 W/(m K) in the plane of a and b, and 1.30 along c.", "The heat capacity is 1.78 MJ/(m³ K). In displacements as large as classical thermal motion's, the cubic forces are 32% of the harmonic ones. The strongest bonds set that figure, which says little of a loosely held atom. Over all the modes, most of which carry little heat, the phonons' widths are on average 4.7% of their frequencies. Four-phonon collisions make 37% of the scattering of those that carry the heat.", "Half of the heat is carried by phonons below 41 cm⁻¹, and nine tenths below 153, in a spectrum that reaches 398. Half is carried by free paths of over 7.5 nm, in modes that hold 1.3% of the heat capacity. Half is carried by phonons that are faster than 2.2 km/s, and half by those that live longer than 3.5 ps. These medians follow whichever modes still carry the heat, so more scattering can raise them.", "By frequency, in steps of 20 cm⁻¹ from zero, the shares of the heat are 25, 25, 3, 5, 7, 12, 10, 6, 2 and 1%, with 4% above 200. By branch, counted from the lowest at each wavevector, the first 6 carry 23, 19, 9, 3, 3 and 4%, and the other 18 together 36%.", "These are the 8 modes with the largest shares of the heat on this mesh of 1,210 wavevectors, each with its number of equivalent wavevectors, its frequency, speed and lifetime, and their joint share: branch 1 at q = (1/11, 0, 0), ×4, 12 cm⁻¹, 2.2 km/s, 120 ps, 5.4%; branch 2 at q = (1/11, 0, 0), ×4, 15 cm⁻¹, 2.6 km/s, 88 ps, 5.1%; branch 3 at q = (1/11, 0, 0), ×4, 23 cm⁻¹, 4.0 km/s, 24 ps, 3.5%; branch 1 at q = (1/11, 0, 1/5), ×8, 14 cm⁻¹, 1.6 km/s, 78 ps, 3.4%; branch 2 at q = (0, 0, 1/5), ×2, 15 cm⁻¹, 2.4 km/s, 87 ps, 2.6%; branch 1 at q = (0, 0, 1/5), ×2, 15 cm⁻¹, 2.4 km/s, 87 ps, 2.6%; branch 2 at q = (1/11, 0, 1/5), ×8, 23 cm⁻¹, 2.4 km/s, 25 ps, 2.4%; branch 3 at q = (0, 0, 1/5), ×2, 25 cm⁻¹, 3.6 km/s, 31 ps, 2.2%. The modes nearest Γ also stand for the longer waves that the mesh misses, so their shares, and those of the lowest frequencies, depend on the mesh. The four-phonon rates are sampled at random, so the lifetime and share of a mode that is scattered mostly that way can be far off.", "It would be 63% higher without four-phonon scattering, 1% higher with one isotope of each element, and the same by relaxation times, which treat every collision as resisting the flow. Tunnelling between modes gives 13% of it, or 0.23 W/(m K), which is left out of the shares of the heat above. Our own correction for the longest sound waves, which phono3py's mesh samples poorly, gives 12% of the conductivity. In grains of 100 nm, whose walls scatter every phonon, it is 1.30 W/(m K), or 76% as much. Of the heat in those grains, tunnelling aside, half is carried below 95 cm⁻¹ and nine tenths below 163, and the lowest three branches carry 37%. With the bulk crystal's tunnelling, the conductivity within such a grain is 1.51 W/(m K) along a, 1.51 along b and 0.87 along c. Tunnelling isn't calculated again for the mean values without four-phonon scattering, with one isotope of each element and in grains, but is held at 0.23 W/(m K).", "By the fitted force constants, the lowest optical mode at Γ is 50 cm⁻¹, moving the atoms mostly along c, with 47% of its kinetic energy on Hg, 34% on Zn and 16% on S; and the lowest mode of the waves that double the cell, at q = (1/2, 0, 1/2), is 36 cm⁻¹, moving the atoms mostly along c, with 90% of its kinetic energy on Hg. Under 40 cm⁻¹ the fit can be off by tens of cm⁻¹, and can hide a weak instability.", "At 600 K its phonons are strongly damped. Heat then also shifts their frequencies, which is left out, and can change the value by a third or more.", "A separate calculation of its harmonic spectrum, by frozen waves, found no imaginary mode at its own wavevectors."]}, "run_times": {"this_property": ["Drawing of randomly displaced supercells: 1 s on 4 vCPUs (AMD EPYC).", "r²SCAN single point, 54 runs: from 10 s to 27 s (both of those: 40 atoms, 9 k-points) on 16 vCPUs, summing to 11 min.", "r²SCAN single point, 90 runs: from 12 s (24 atoms, 9 k-points) to 33 s (32 atoms, 12 k-points) on 4 vCPUs (AMD EPYC), summing to 32 min.", "r²SCAN DFPT permittivity and Born charges with their ground state (8 atoms, 75 k-points, further k-points of its own for the field's response): 35 s on 4 vCPUs (AMD EPYC).", "phono3py and FourPhonon, phonon Boltzmann transport with three-phonon scattering and randomly sampled four-phonon processes, after a fit of force constants to given forces (8 atoms, 1,210 three-phonon q-points): 3.5 min on 16 vCPUs (AMD EPYC).", "Together these used 6.2 vCPU-hours."]}}